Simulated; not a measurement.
{"formula": "VNiPt4", "space_group": "C2/m", "property": "relaxed structure and formation energy", "method": {"name": "r²SCAN", "program": "our DFT code", "known_error": "On magnetic metals in our tests, it missed measured formation enthalpies by 0.08 eV per atom and volumes by 2% on average. Its competing phases and elements may have used any of our builds. Put on one zero, their energies agreed within 0.13 meV per atom in nine of ten, but about one magnetic run in fifty ended in another state."}, "notes": ["A learned potential took the relaxation's first steps, and DFT finished it. No distortion of lower symmetry was looked for, except any that an order of spins or orbitals brings, so the crystal may be unstable against one.", "The values with spin–orbit coupling rest on a further run, with no atom moved and the spins started along c. All the others leave it out. In our tests on six compounds, our DFT code and VASP differed by 0.01 eV per atom on average in the coupling's effect on the formation energy.", "The hull is built from a list of measured and predicted phases of these elements, in the same method. Most of those were relaxed by a learned potential and then loosely by DFT, which in a few left the potential's cell as it was.", "In our tests the cohesive energies of 22 transition metals missed by 0.4 eV per atom on average, and a compound carries its elements' errors in proportion.", "The states at the Fermi level are averaged over about 0.1 eV.", "A label such as Pt1 counts that element's sites, in the structure's order.", "The formation energy is relative to bcc V, ferromagnetic fcc Ni and fcc Pt.", "r²SCAN can give a metal moments that are too large, or that the real one lacks, and can choose the wrong order."], "caution": "Some of these results are doubtful; see the notes after them.", "structure": {"cell": {"a": 4.622, "b": 8.38, "c": 4.627, "beta": 107.88}, "sites": [["V", "2a", 0, 0, 0], ["Ni", "2d", 0, 0.5, 0.5], ["Pt", "4g", 0, 0.3399, 0], ["Pt", "4h", 0, 0.1588, 0.5]], "relaxed_in": "r²SCAN", "before_relaxation": {"source": "a calculated one from the Alexandria database", "space_group": "C2/m", "cell": {"a": 4.674, "b": 8.407, "c": 4.666, "beta": 108.05}, "sites": [["V", "2a", 0, 0, 0], ["Ni", "2d", 0, 0.5, 0.5], ["Pt", "4g", 0, 0.3394, 0], ["Pt", "4h", 0, 0.1595, 0.5]]}}, "values": {"formation_energy_eV_per_atom": -0.329, "energy_above_hull_meV_per_atom": 70, "cohesive_energy_eV_per_atom": 5.67, "band_gap_eV": 0.0, "states_at_fermi_level_per_eV_per_atom": 0.91, "unenhanced_sommerfeld_coefficient_mJ_per_K2_per_mol_of_atoms": 2.14, "density_g_per_cm3": 17.33, "volume_Å3_per_atom": 14.21, "magnetic_order": "ferromagnetic", "kind_of_order_is_decided_in_this_method": false, "net_moment_μB_per_formula_unit": 1.8, "formation_energy_with_spin_orbit_eV_per_atom": -0.318, "band_gap_with_spin_orbit_eV": 0.0, "states_at_fermi_level_with_spin_orbit_per_eV_per_atom": 0.93, "dimensions_of_bonding": 3, "is_polar": false, "nearest_neighbours_Å": {"Pt–Pt": 2.66, "Ni–Pt": 2.67, "V–Pt": 2.67}, "neighbours": {"V": "10 Pt (8 at 2.67 and 2 at 2.85 Å) and 2 Ni at 2.72 Å [cuboctahedron]", "Ni": "10 Pt (8 at 2.67 and 2 at 2.86 Å) and 2 V at 2.72 Å [cuboctahedron]", "Pt1": "3 V (2 at 2.67 and 1 at 2.85 Å), 2 Ni at 2.67 Å and 7 Pt at 2.68 to 2.77 Å [cuboctahedron]", "Pt2": "7 Pt (1 at 2.66, 2 at 2.72 and 4 at 2.77 Å), 3 Ni (2 at 2.67 and 1 at 2.86 Å) and 2 V at 2.67 Å [cuboctahedron]"}, "lowest_mixture_of_other_formulas": [{"formula": "VPt3", "space_group": "Pm-3m", "share_of_atoms": 0.667, "formation_energy_eV_per_atom": -0.524, "structure_is_from": "the Materials Project"}, {"formula": "NiPt", "space_group": "P4/mmm", "share_of_atoms": 0.333, "formation_energy_eV_per_atom": -0.132, "structure_is_from": "the Materials Project"}], "energy_above_that_mixture_meV_per_atom": 64}, "notes_on_the_results": {"notes": ["The crystal lies 70 meV per atom above another structure of this formula, one built by analogy with a form of NiPt₄Ga, in space group Cmmm. That structure has a formation energy of −0.400 eV per atom and 14.1 Å³ per atom, and is listed with 6 atoms in its primitive cell. On its own mesh of k-points, that structure's gap is zero in r²SCAN.", "The magnetic order is undecided, since the lowest states are too close to rank with confidence."]}, "run_times": {"relaxation_and_ground_state": ["The learned potential PET-OMat, first guess at the structure, which DFT may not use (6 atoms): 7 s on 4 vCPUs (AMD EPYC).", "Our DFT code, r²SCAN single point, 7 runs (6 atoms): from 18 s (448 k-points, light settings) to 42 s (448 k-points, spin-polarised, light settings) on 4 vCPUs (Intel Xeon), summing to 3.7 min.", "Our DFT code, r²SCAN single point, 11 runs (spin-polarised): from 22 s (12 atoms, 210 k-points, light settings) to 2.3 min (24 atoms, 112 k-points, light settings) on 16 vCPUs (Intel Xeon), summing to 9.8 min.", "Our DFT code, r²SCAN relaxation, 5 runs (spin-polarised): from 21 s (6 atoms, 8×8×8 k-mesh, 4 steps) to 2.0 min (12 atoms, 486 k-points, 4 steps) on 16 vCPUs (Intel Xeon), summing to 4.4 min.", "Our DFT code, r²SCAN single point with band energies (6 atoms, 972 k-points, bands at 654 k-points, spin-polarised): 55 s on 16 vCPUs (Intel Xeon).", "Our DFT code, r²SCAN single point with density of states (6 atoms, 240 k-points, 1,920-point k-mesh for the density of states, spin-polarised): 18 s on 16 vCPUs (Intel Xeon).", "Our DFT code, r²SCAN+SOC single point with density of states (6 atoms, 240 k-points, 1,920-point k-mesh for the density of states): 91 s on 16 vCPUs (Intel Xeon).", "Together these used 4.8 vCPU-hours."]}}